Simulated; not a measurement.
{"film": "amorphous In–Ga–Zn oxide (In:Ga:Zn = 2:3:1)", "defect": "one added H", "method": "Plane-wave PAW DFT in VASP 6.6.1, with the potentials In_d, Ga_d_GW, Zn, O and H, at 450 eV, in a periodic amorphous cell of about 72 metal atoms, made self-consistent at the one k-point (¼, ¼, ¼). Each run begins with a rough one in PBEsol, which in a charged cell gives a BRMIX warning, as it starts from neutral atoms. Every run is a single point at a structure that r²SCAN relaxed in our DFT code, in a cell that a learned potential had quenched. A defect's structure is a minimum from a search about one site. It needn't be the lowest there, nor its charge the stable one. The cell has one defect for about 100 O, and a uniform background cancels any charge. Its O are matched to the perfect film's by the least movement, which also names any vacant site, and a distance from the defect is from the nearest of that site and its H. r²SCAN and LAK are meta-GGAs, and HSE06 is a screened hybrid. A shift is a core electron's binding energy, as XPS sees it, less its element's mean in the perfect cell. An initial-state shift has no hole, and is that of the depth of r²SCAN's 1s level, for the metals too. A shift with the hole comes from the cost in total energy of taking an electron from one atom's O 1s, In 3d, Ga 2p or Zn 2p shell and out of the cell, while the valence electrons relax, without spin, and the atoms and the other core electrons are held. That cost less the 1s level's depth is set against its mean over eight O, or two atoms of that metal, drawn at random from the perfect cell, and the difference is added to the initial-state shift. A defect's cell is aligned with the perfect one on the levels of the half of the atoms that lie furthest from the defect. The atoms described are any hydroxyl's O, the nearest metal to any H on metal and, where electrons are trapped, the nearby metal or pair of metals whose spheres gain most s electrons in r²SCAN. Beside an H, those must also match the metals that hold the electrons in our DFT code. If that leaves no O or no metal, the most changed one is added, which is that within 4 Å whose 1s level the defect moves most, up or down. In, Ga and Zn count as bonded to O within 2.65, 2.35 and 2.5 Å, and to H within 2.45, 2.2 and 2.25, and H to O within 1.3.", "film's_making": "The film is modelled by 8 cubic, periodic and stoichiometric cells of 174 atoms, with no surface and no hydrogen of their own. A learned potential cooled each from a melt, at 10 K/ps from 1,900 to 700 K, at no pressure. r²SCAN relaxed the cells to zero pressure, though a cube keeps a shear stress of about 1 GPa, and aged them: it put a vacancy (neutral, and +2) or a proton at each O, or a hydride beside each metal atom, relaxed, undid that and relaxed again, and kept any form that was over 0.04 eV lower with no O–O or metal–metal bond. A wider search can still find lower ones. A sputtered or ALD film isn't made so, and its structure may differ.", "known_errors": "An initial-state shift can have the wrong sign beside a defect: in our first 450 or so defects, r²SCAN's hole added 0.4 to 1.0 eV at a hydroxyl, and took 0.3 to 1.0 eV from a metal with trapped electrons, 0.2 ± 0.1 from a hydride's metal and 0.1 ± 0.2 from an O beside a vacancy. Beside a charged defect that was alone, with no free carriers, the shifts would be roughly 0.2 eV higher for each positive charge and lower for each negative one, which can be 100% of them, and that isn't added. The few drawn atoms leave the zero of the shifts with a hole unsure by about 0.04 eV, or 8% of a shift of 0.5 eV. In five defects' cells, a cutoff of 600 eV or four k-points moved r²SCAN's shifts by at most 0.01 eV, or 2% of their mean size. Between gases, such shifts were within about 5% of those of PySCF with all electrons, though each metal had only two or three gases. No larger cell was tried, and no second code has repeated a film.", "lab_check": "Against hydroxyls' measured O 1s shifts in eight crystalline hydroxides and oxyhydroxides, r²SCAN's were 14% (0.16 eV) off on average, mostly too small, which passes our bar of 25%. LAK's and HSE06's were 12% off. In amorphous InGaZnO₄, ZnGa₂O₄ and ZnAl₂O₄, seven separations of O 1s from a metal's line, less the same in that metal's own oxide, were 92% (0.23 eV) off in r²SCAN, which misses that bar, though the sources themselves scatter by 0.1 to 0.3 eV. The shifts of metal–metal bonds in GaSe and InSe had the right sign and were 33% too small, but are too few for a test. No shift at a vacancy or a hydride was checked.", "series": "XPS shifts: added H atoms in amorphous In–Ga–Zn oxide (In:Ga:Zn = 2:3:1)", "cell": {"name": "cell 8, site 119", "atoms_with_no_defect": "In24 Ga36 Zn12 O102", "side_Å": 12.92, "film's_density_g/cm³": 5.81}, "charge": "−1", "hydrogen_is": "H on metal", "atoms_within_4_Å_of_the_defect_or_described_below,_by_their_numbers_in_this_cell,_xyz_in_Å": "H 174: 0.00 0.00 0.00; In 20: -1.11 0.36 -1.50; In 6: 1.51 1.24 0.24; O 72: -0.26 2.31 -0.87; O 113: 2.31 -0.89 -0.54; O 119: -2.57 -0.47 -0.11; O 120: 0.65 -0.53 -2.59; O 160: 0.95 1.21 2.26; O 167: -0.81 -1.54 2.12; Ga 48: -2.37 -0.68 1.70; O 132: -0.02 -2.95 -1.08; Ga 54: 1.69 -2.27 -1.59; O 116: 2.34 1.80 -1.57; In 19: -0.35 -3.22 0.99; Ga 50: 1.32 -0.33 3.18; O 161: 2.22 -1.68 2.30; Ga 30: 1.76 0.86 -3.08; Ga 43: 3.38 -1.17 0.90; O 148: -2.24 0.82 2.83; O 111: -2.84 2.03 -1.56; O 163: 3.63 0.67 1.23; O 146: -1.92 -0.06 -3.43", "about_this_form": ["This form is a minimum in r²SCAN, but not in HSE06. Relaxing it in HSE06 in our DFT code led to another structure, with a move of 0.5 Å. All values here, HSE06's included, are at r²SCAN's structure.", "This form came from a search for H on metal, which usually isn't the lowest at this charge: in r²SCAN a hydroxyl beside a metal–metal bond is often lower."], "atoms": [{"line": "O 1s of atom 72", "is": "the most changed O within 4 Å", "neighbours_(and_how_many_O_each_metal_has)": "Zn at 1.95 Å (5 O), In at 2.10 Å (6 O), In at 2.22 Å (5 O), In at 2.35 Å (6 O)", "from_the_defect_Å": 2.48, "in_the_perfect_film": "Zn at 2.06 Å (5 O), In at 2.14 Å (5 O), In at 2.17 Å (6 O), In at 2.30 Å (6 O)", "moved_from_there_Å": 0.27, "initial-state_shift_in_r²SCAN_eV": -0.13, "of_which_the_change_from_the_perfect_film_eV": -0.62, "shift_with_the_hole_eV": {"r²SCAN": -0.51, "LAK": -0.53, "HSE06": -0.53}}, {"line": "In 3d of atom 20", "is": "the nearest metal to an H on metal", "neighbours": "O at 2.13, 2.18, 2.22, 2.25 and 2.41 Å; H at 1.90 Å; nearest metal Zn at 3.20 Å", "from_the_defect_Å": 1.9, "in_the_perfect_film": "O at 2.06, 2.08, 2.14, 2.20 and 2.32 Å; nearest metal Zn at 3.20 Å", "moved_from_there_Å": 0.22, "initial-state_shift_in_r²SCAN_eV": 0.25, "of_which_the_change_from_the_perfect_film_eV": -0.14, "shift_with_the_hole_eV": {"r²SCAN": 0.03, "LAK": 0.06, "HSE06": 0.01}}], "other_atoms_within_4_Å": {"columns": "the atom (and its neighbours), its distance from the defect in Å, its initial-state shift in r²SCAN, and the change in that from the perfect film, in eV", "rows": ["In 6 (6 O and 1 H, was 6 O) 1.97 0.09 0.11", "O 113 (InGa2) 2.53 -0.70 -0.32", "O 119 (In2GaZn, was InGaZn) 2.62 0.31 0.14", "O 120 (InGa2Zn) 2.72 -0.21 -0.55", "O 160 (InGa2) 2.74 -0.05 -0.07", "O 167 (InGa2) 2.74 0.25 0.21", "Ga 48 (4 O, was 5 O) 3.00 0.46 0.11", "O 132 (InGa2) 3.14 0.23 0.06", "Ga 54 (5 O) 3.25 -0.30 -0.32", "O 116 (InGa2Zn) 3.35 -0.21 -0.17", "In 19 (5 O) 3.39 0.17 0.05", "Ga 50 (4 O) 3.46 0.14 0.10", "O 161 (Ga3) 3.62 0.40 0.24", "Ga 30 (4 O) 3.65 -0.48 -0.28", "Ga 43 (4 O, was 5 O) 3.69 -0.34 0.03", "O 148 (Ga3) 3.71 0.74 0.22", "O 111 (In3Ga) 3.83 0.59 -0.39", "O 163 (In2GaZn) 3.89 -0.05 0.12", "O 146 (InGaZn2) 3.93 -0.36 -0.25"]}, "initial-state_shifts_in_r²SCAN_of_the_cell's_102_O": {"mean_change_from_the_perfect_film_of_the_13_within_4_Å_eV": -0.11, "greatest_eV": {"here": 0.76, "at_the_same_sites_in_the_perfect_film": 0.98}, "number_over_+0.8_eV": {"here": 0, "at_the_same_sites_in_the_perfect_film": 3}}, "rough_addition_to_the_shifts_beside_the_defect_if_it_were_alone,_with_no_background_or_free_carriers,_as_a_point_charge_in_the_film's_calculated_static_permittivity_eV": -0.2, "mean_seconds_for_one_hole_on_16_vCPUs,_with_the_last_two_starting_from_r²SCAN's_orbitals": {"the start in PBEsol": 274, "r²SCAN": 386, "LAK": 474, "HSE06": 2719}, "run_times": ["r²SCAN ground state, with core levels and field gradients, in VASP, 2 runs (174 to 175 atoms): 685 to 945 s each on 16 vCPUs (AMD EPYC, Intel Xeon).", "single points with a core hole in r²SCAN, then LAK, then HSE06, in VASP, 2 runs (175 atoms): 3,687 to 4,025 s each on 16 vCPUs (Intel Xeon).", "LAK ground state, with core levels and field gradients, in VASP (175 atoms): 848 s on 16 vCPUs (Intel Xeon).", "HSE06 ground state, with core levels and field gradients, in VASP (175 atoms): 3,422 s on 16 vCPUs (AMD EPYC)."]}